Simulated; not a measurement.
{"formula": "BiGaF6", "space_group": "R-3", "property": "surface energy and band edges", "of": {"face": "(1 1 -2 0)", "termination": "F, with 2 F at 0.32 Å beneath it as cut"}, "method": {"name": "r²SCAN on a slab", "program": "dft"}, "notes": ["The cut breaks 4.5 Bi–F (2.28 Å) and 4.5 Ga–F (1.89 Å) bonds per nm², for the two new faces together.", "The slab is bare and stoichiometric. A learned potential (PET-OMat) chose its cut and starting positions, from which r²SCAN relaxed it.", "The values leave out spin–orbit coupling.", "The remaining notes are on the crystal's structure and ground state.", "Without spin–orbit coupling, the gap in r²SCAN of a compound of Pb, Bi or Po can be far wider than the real one, as it is in PbTe and Bi₂Te₃.", "With spin–orbit coupling a gap in r²SCAN is usually too narrow, so it needn't be nearer the real one than the gap without."], "caution": "Some of these results are doubtful; see the notes after them.", "structure": {"cell": {"a": 5.265, "c": 14.529}, "sites": [["Bi", "3a", 0, 0, 0], ["Ga", "3b", 0, 0, 0.5], ["F", "18f", 0.0048, 0.2946, 0.5758]], "relaxed_in": "r²SCAN", "starting_structure": "a calculated one from the Alexandria database", "slab": {"atoms": 32, "thickness_A": 10.5, "surface_cell": {"a": 5.72, "b": 7.77, "gamma": 83.6}}}, "values": {"surface_energy_J_per_m2": null, "ionisation_energy_eV": null, "electron_affinity_eV": null}, "ground_state": {"method": "r²SCAN", "program": "dft", "energy_above_hull_meV_per_atom": 40, "magnetic_order": "none"}, "notes_on_the_results": {"notes": ["More than 3.5 Å below the face, neighbouring atoms move 0.6 Å against each other as the slab relaxes, so it may no longer be a piece of this crystal. So its figures are unreliable, and none is given as a value."], "on_the_method": {"known_error": "None applies, since it gives no value."}}, "run_times": {"this_property": ["The learned potential PET-OMat, first guess at the structure, which DFT may not use (8 atoms): 7 s on 4 vCPUs (Intel Xeon).", "The learned potential PET-OMat, screening and relaxations of candidate slabs, 3 runs (at most 128 atoms): from 63 s (1 face) to 11 min (14 faces) on 16 vCPUs (AMD EPYC), summing to 14 min.", "r²SCAN relaxation in a fixed cell, 6 runs (cell with vacuum): from 18 s (24 atoms, 12 k-points, 6 steps) to 49 s (32 atoms, 12 k-points, 10 steps) on 16 vCPUs (Intel Xeon), summing to 3.4 min.", "r²SCAN single point, 6 runs (cell with vacuum): from 12 s (24 atoms, 16 k-points) to 43 s (48 atoms, 12 k-points) on 16 vCPUs (Intel Xeon), summing to 2.4 min.", "r²SCAN single point, 5 runs: from 9 s (8 atoms, 112 k-points) to 33 s (32 atoms, 6 k-points, cell with vacuum) on 4 vCPUs (Intel Xeon), summing to 85 s.", "r²SCAN single point with band energies, 2 runs (cell with vacuum): 62 s (48 atoms, 12 k-points, bands at 29 k-points) and 70 s (40 atoms, 16 k-points, bands at 38 k-points) on 16 vCPUs (Intel Xeon).", "r²SCAN single point with band energies, 2 runs (8 atoms, bands at 1 k-point): 5 s (50 k-points) and 6 s (4×4×4 k-mesh) on 4 vCPUs (Intel Xeon).", "HSE06 single point with band energies (8 atoms, 50 k-points, bands at 2 k-points): 10 s on 16 vCPUs (AMD EPYC).", "HSE06 single point, 2 runs (cell with vacuum): 44 s (24 atoms, 9 k-points) and 90 s (32 atoms, 6 k-points) on 16 vCPUs (Intel Xeon).", "Together these used 6.5 vCPU-hours.", "These runs were for 4 cuts of its faces together."]}}